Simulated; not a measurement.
{"formula": "Zr6PtSb2", "space_group": "P-62m", "property": "Bader charges", "method": {"name": "r²SCAN, with Bader's analysis of the density", "program": "our DFT code", "known_error": "In our tests on over 100 crystals, our DFT code's and VASP's mean charges of an element differed by 0.01 e in the median, and by about 0.3 e at most, in perchlorates, where our DFT code's match a calculation with all the electrons."}, "notes": ["Sites are numbered by element in the order of the structure's list, and are given only where an element's atoms differ by 0.05 e or more.", "A Bader charge is not an oxidation state: in a salt it's usually smaller, and in an alloy it also counts how the atoms share the space.", "Our own script averages the atoms' charges, and gives any maximum of the density on a bond between two like atoms of a non-metal or metalloid to those atoms.", "Electrons between the atoms, as in an electride, count as an atom's unless the density has a maximum there.", "The values leave out spin–orbit coupling."], "values": {"mean_charges_e": {"Zr": 1.07, "Pt": -2.69, "Sb": -1.88}, "charges_of_unlike_sites_e": {"Zr1": 0.98, "Zr2": 1.17}, "mean_basin_volumes_Å3": {"Zr": 17.9, "Pt": 28.6, "Sb": 31.2}}, "structure": {"cell": {"a": 7.847, "c": 3.715}, "sites": [["Zr", "3f", 0.4058, 0, 0], ["Zr", "3g", 0.7498, 0, 0.5], ["Pt", "1a", 0, 0, 0], ["Sb", "2d", "1/3", "2/3", 0.5]], "relaxed_in": "r²SCAN", "starting_structure": "a calculated one from the Materials Project"}, "ground_state": {"method": "r²SCAN", "program": "our DFT code", "energy_above_hull_meV_per_atom": 0, "magnetic_order": "none"}, "run_times": {"this_property": ["Our DFT code, r²SCAN single point with Bader charges (9 atoms, 637 k-points): 21 s on 4 vCPUs (AMD EPYC)."]}}